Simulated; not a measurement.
{"formula": "Zn3BeTe4", "space_group": "I-42m", "property": "point defect", "of": {"defect": "Zn on Be's site"}, "method": {"name": "DD-RSH-CAM supercell at one k-point, with the atoms held where r²SCAN+rVV10 left them after a search in PBEsol, and corrected for its size", "program": "VASP 6.6.1, with our DFT code for the band gap and the permittivities, and pydefect 0.10.1 for the correction"}, "notes": ["Charges from +2 to −2 were calculated, in a supercell of 48 atoms whose images lie 11.2 Å apart. There, at one mean-value k-point, away from Γ, VASP relaxed 17 defect structures with PBEsol, and then, with r²SCAN+rVV10, the best at each charge that the defect held. A relaxation stops, often at its first step in the second functional, once it is predicted to gain under 4 meV more in the first or 8 meV in the second, and that gain is counted. One that runs out of steps may have up to 50 meV left. The size correction (after Kumagai and Oba) uses a static permittivity of 9.8 to 9.9 by axis.", "The remaining notes are on the crystal's structure and ground state.", "The gap in r²SCAN+rVV10 is typically 20 to 30% too narrow, by our tests.", "With spin–orbit coupling a gap in r²SCAN+rVV10 is usually too narrow, so it needn't be nearer the real one than the gap without."], "caution": "Some of these results are doubtful; see the notes after them.", "structure": {"cell": {"a": 5.972, "c": 11.918}, "sites": [["Zn", "2a", 0, 0, 0], ["Zn", "4d", 0, 0.5, 0.25], ["Be", "2b", 0, 0, 0.5], ["Te", "8i", 0.2368, 0.2368, 0.3802]], "relaxed_in": "r²SCAN+rVV10", "starting_structure": "a calculated one from the Alexandria database"}, "values": {"host_band_gap_eV": 3.15, "stable_charges": [0, -2], "transition_levels": [{"charges": "0/-2", "above_valence_band_eV": 3.13, "below_conduction_band_eV": 0.01}]}, "ground_state": {"method": "r²SCAN+rVV10", "program": "our DFT code", "energy_above_hull_meV_per_atom": 6, "magnetic_order": "none"}, "notes_on_the_results": {"notes": ["VASP then ran DD-RSH-CAM on three of the defect's structures and on the perfect cell, with the atoms held. Those are the states that were stable in r²SCAN or might become so, and the hybrid hasn't tested any other charge. The valence-band top is the perfect cell's highest level, moved by r²SCAN's step from its k-point to the true top, and the gap of 3.1 eV is DD-RSH-CAM's by our DFT code. These values leave out spin–orbit coupling, which narrows the ground state's gap by 0.27 eV. DD-RSH-CAM's share of exact exchange falls from 100% at short range to 13% at long range, which is the inverse of the crystal's electronic permittivity, and is half way between at 0.4 Å.", "As the Fermi level rises through the gap, the defect's charge goes from 0 to −2. (0/−2) lies 3.13 eV above the valence-band top and 0.01 eV below the conduction-band bottom. It takes more than one electron at once (negative U), and there the charge −1 lies 0.40 eV higher. No positive state was found to be stable in the gap.", "Counting from the valence-band top, the study from r²SCAN+rVV10's energies, in HSE06's gap of 2.8 eV, has no level in the gap.", "At a charge of 0, it has 4 Te at 2.61 Å, where Be had 4 Te at 2.46 Å. At a charge of −2, it has 3 Zn at 2.51 to 2.81 Å and 3 Te at 2.74 to 2.86 Å, where Be had 4 Te at 2.46 Å (of which 1 Te is now 4.37 Å away), and lies 2.0 Å off the site.", "That near the conduction-band bottom, and at so high a charge, (0/−2) may not lie in the gap at all, given the error of the correction for the cell's size.", "At a charge of −2 it has moved so far that it is really an interstitial beside a vacancy. An electron that might trap itself beside it wasn't sought. Only the nearest neighbours are listed, so longer bonds may be left out."], "on_the_method": {"known_error": "This sort of defect wasn't checked systematically, but donors' levels deeper than 0.1 eV were 0.4 eV from measured ones on average, and anion vacancies' 0.2 eV."}}, "run_times": {"this_property": ["Our DFT code, r²SCAN DFPT permittivity and Born charges with their ground state (8 atoms, 75 k-points, 7×7×7 k-mesh for the density and further k-points of its own for the field's response): 2.1 min on 4 vCPUs (AMD EPYC).", "Our DFT code, RPA@r²SCAN dielectric matrix at one q-point with its ground state (8 atoms, 4 k-points, 886 empty bands, 150 eV screening cutoff): 19 s on 16 vCPUs (AMD EPYC).", "Our DFT code, DD-RSH-CAM single point (8 atoms, 75 k-points): 43 s on 16 vCPUs (AMD EPYC).", "Our DFT code, DD-RSH-CAM's screened stand-in single point with band energies (8 atoms, 75 k-points, bands at 4 k-points): 1.8 min on 16 vCPUs (AMD EPYC).", "Our DFT code, r²SCAN single point, 2 runs (8 atoms): 8 s (200 k-points) and 13 s (75 k-points) on 4 vCPUs.", "Our DFT code, r²SCAN single point with band energies, 2 runs (8 atoms, 75 k-points): 8 s (bands at 25 k-points) and 21 s (bands at 49 k-points) on 4 vCPUs.", "Our DFT code, HSE06 single point with band energies (8 atoms, 75 k-points, bands at 4 k-points): 79 s on 16 vCPUs (AMD EPYC).", "Our DFT code, r²SCAN single point with band energies (8 atoms, 5×5×5 k-mesh, bands at 4 k-points): 10 s on 4 vCPUs (AMD EPYC).", "Our DFT code, r²SCAN DFPT Γ-point phonons, permittivity and Born charges with their ground state (8 atoms, 75 k-points, 7×7×7 k-mesh for the density and further k-points of its own for the field's response): 51 s on 16 vCPUs (AMD EPYC).", "pydefect, finite-size charge corrections, 17 runs: 2 to 3 s each on 4 vCPUs (AMD EPYC), summing to 38 s.", "Its runs, timed or not, include those on the perfect crystal, and the semilocal search for the defect's structures."]}}